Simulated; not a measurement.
{"formula": "Bi2Mo3O12", "space_group": "P2_1/c", "property": "the electronic and static permittivities, Born charges and optical vibrations at Γ", "method": {"name": "the dielectric response, starting from the crystal as relaxed in PBE+U (U = 4.38 eV on Mo)", "program": "our DFT code", "run_in": "PBE+U", "as_run": ["Our DFT code calculated the response to a field and the vibrations at Γ by perturbation theory in PBE+U, for the relaxed crystal."], "by_quantity": ["birefringence: PBE+U, of the electrons alone, at long wavelengths; in size", "refractive index: PBE+U, of the electrons alone, at long wavelengths"], "in_general": "Perturbation theory gives the electronic permittivity and, except in most magnets, the Born charges. Where it can't take the ground state's functional, another stands in. Harmonic vibrations give the ions' part. Against measurements, r²SCAN's electronic permittivity was typically 5% off (HSE06's 2%), at worst 31% high or 66% low, and the top frequency 3%. Across 120 crystals, r²SCAN's static permittivity was typically 4% off below 20, and 21% above. Our DFT code gives the electrons' response and force constants. A repeat uses VASP. Our own scripts take slopes where runs give only forces or Berry phases, impose symmetry and sum rules, find the modes, and apply Gonze and Lee's formulas."}, "notes": ["Our DFT code calculated the response to a field and the vibrations at Γ by perturbation theory in PBE+U, for the relaxed crystal."], "values": {"electronic_permittivity": 5.18, "static_permittivity": 26.0, "refractive_index": 2.277, "birefringence": 0.163, "lowest_optical_vibration_at_Γ_in_cm⁻¹": 28, "highest_vibration_at_Γ_without_the_longitudinal_shift_in_cm⁻¹": 965, "highest_vibration_at_Γ_with_the_longitudinal_shift_in_cm⁻¹": 965}, "structure": {"cell": {"a": 7.81, "b": 11.703, "c": 12.022, "beta": 113.13}, "sites": [["Bi", "4e", 0.0893, 0.1332, 0.417], ["Bi", "4e", 0.2537, 0.6329, 0.7519], ["Mo", "4e", 0.0431, 0.6138, 0.4185], ["Mo", "4e", 0.2663, 0.1362, 0.7988], ["Mo", "4e", 0.4264, 0.6476, 0.1109], ["O", "4e", 0.0498, 0.2083, 0.8037], ["O", "4e", 0.0586, 0.0532, 0.2376], ["O", "4e", 0.1227, 0.2098, 0.0723], ["O", "4e", 0.1384, 0.5482, 0.5738], ["O", "4e", 0.1623, 0.066, 0.6592], ["O", "4e", 0.2193, 0.695, 0.1472], ["O", "4e", 0.2257, 0.7013, 0.4233], ["O", "4e", 0.3048, 0.5657, 0.9799], ["O", "4e", 0.3131, 0.0322, 0.906], ["O", "4e", 0.3723, 0.2067, 0.4225], ["O", "4e", 0.4623, 0.046, 0.2809], ["O", "4e", 0.4905, 0.191, 0.792]], "relaxed_in": "PBE+U (U = 4.38 eV on Mo)", "starting_structure": "a calculated one from the Materials Project"}, "notes_on_the_results": {"notes": ["Electronic permittivity ε∞, with the ions held: 4.87 along b, and from 5.06 to 5.62 in the plane of a and c, with a mean of 5.18. Well below the gap and above the vibrations, the mean gives a refractive index of 2.277, and the birefringence is 0.163.", "Born charges in e, as means over directions, with their range over an element's sites: Bi +5.19 to +5.29, Mo +4.92 to +5.77, O −2.82 to −1.22.", "Static permittivity, with the ions free and the cell held: 21.0 along b, and from 20.0 to 36.9 in the plane of a and c, with a mean of 26.0. Of the 20.8 that the ions add to the mean, 2.60 comes from the vibration at 84 cm⁻¹ (kinetic energy 36% Bi, 32% O and 32% Mo), 1.98 from that at 138 cm⁻¹ (58% O, 23% Mo and 19% Bi) and 1.88 from that at 85 cm⁻¹ (38% Bi, 34% Mo and 28% O). The lowest vibration that adds 0.1 or more is at 33 cm⁻¹ (56% Bi, 25% Mo and 19% O), and adds 0.18. The polar vibrations' mean frequency, weighted by what each adds and taken over inverse squares, is 89 cm⁻¹.", "Optical vibrations at Γ, without the longitudinal shift, run from 28 to 965 cm⁻¹, and number 201. The lowest one's kinetic energy is 57% Bi, 23% Mo and 20% O, and the highest one's 87% O and 13% Mo. With the field that a long polar wave brings, the polar vibrations reach 961 cm⁻¹ at most, so the highest frequency is still the 965 of one that isn't polar."]}, "run_times": {"this_calculation": ["Our DFT code, PBE+U DFPT Γ-point phonons, permittivity and Born charges with their ground state (68 atoms, 20 k-points, 72-point k-mesh for the field's response in a reduced basis): 2.2 h on 32 vCPUs (AMD EPYC)."]}}